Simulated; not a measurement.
{"formula": "YScGa4", "space_group": "F-43m", "property": "optical response and colour of a metal", "method": {"name": "r²SCAN", "program": "dft", "known_error": "In our tests on 21 metals, its reflectance near 633 nm missed the measured one by 4 percentage points in the median, but by 19 to 28 in copper, TiN and AuAl₂, and in an earlier test by 38 in VN."}, "notes": ["The spectrum is that of independent particles, without local fields or spin–orbit coupling. The free electrons' damping isn't calculated, but taken as 0.1 eV. The transitions between bands are smeared by 0.1 eV, and their lifetimes, which would smooth peaks and dips, are left out.", "A reflectance is a flat surface's at normal incidence, and the colour is that of its mirror reflection in daylight. They and ε are means over polarisations. The film is free-standing and has that mean ε, and the sunlight is AM1.5G. The sphere is far smaller than the wavelength, and a value for a range is a mean over photon energy. The dip is the lowest clear local minimum from 390 to 750 nm, and its place is only rough.", "The lowest plasmon is taken as the first energy at which ε₁ rises through zero with an ε₂ under 2, or under 5 if that zero is sharp. The strongest peak of energy loss can lie far higher. Over 8 eV ε₁ often grazes zero, so the plasmon can be many eV wide, and another zero could have counted. Its energy hasn't been tested against measurement."], "structure": {"cell": {"a": 7.607}, "sites": [["Y", "4a", 0, 0, 0], ["Sc", "4c", 0.25, 0.25, 0.25], ["Ga", "16e", 0.6247, 0.6247, 0.6247]], "relaxed_in": "r²SCAN", "starting_structure": "a calculated one from the Alexandria database"}, "values": {"unscreened_plasma_energy_of_free_electrons_eV": 4.17, "lowest_plasmon_eV": 14.48, "interband_onset_eV": null, "reflectance_percent": {"450 nm": 61, "550 nm": 59, "633 nm": 57, "650 nm": 58}, "permittivity_at_633_nm": {"ε1": 6.0, "ε2": 30}, "dip_in_reflectance": {"wavelength_nm": 620, "reflectance_percent": 57}, "interband_ε2": {"0.5 eV": 24, "0.75 eV": 24, "1 eV": 20, "1.25 eV": 34, "1.5 eV": 38, "2 eV": 30, "3 eV": 20, "5 eV": 8.7}, "colour_CIELAB": {"L*": 81, "a*": -2, "b*": -2, "C*": 3}, "sunlight_absorbed_by_an_opaque_piece_percent": 41, "daylight_through_a_10_nm_film_percent": 13, "absorption_of_a_small_sphere_in_water_um2_per_um3": {"400 to 700 nm": 9.5, "700 to 1350 nm": 3.2}, "mean_interband_ε2_from_800_to_2500_nm": 27}, "ground_state": {"method": "r²SCAN", "program": "dft", "energy_above_hull_meV_per_atom": 118, "magnetic_order": "none"}, "notes_on_the_results": {"notes": ["The mean ε₁ first rises through zero at 0.73 eV, but with an ε₂ of 28 that is too damped to count as a plasmon. The lowest zero that is sharp, or has little loss, is the plasmon at 14.48 eV.", "Up to 8 eV, the mean ε₂ of the transitions between bands has a local peak of 40 at 1.4 eV. It is already over 1 at 0.3 eV, the lowest energy that is looked at, so no onset is given. A clear window, in which it stays under 1 just above the plasmon, is looked for only where the plasmon lies under 5 eV.", "The absorption of a small sphere of it in water has no strong, clear peak between 0.5 and 5 eV, but rises to 51 μm² per μm³ by 5 eV. The sphere's plasmon needs ε₁ near −3.5 and a small ε₂."]}, "run_times": {"this_property": ["r²SCAN single point with independent-particle optics (6 atoms, 8×8×8 k-mesh, 81 bands, k·p interpolation between the k-points): 48 s on 4 vCPUs (Intel Xeon)."]}}